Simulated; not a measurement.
{"formula": "Li2MnIrO6", "space_group": "C2", "property": "effective masses", "method": {"name": "r²SCAN+U without spin–orbit coupling or phonons, as the bare bands' conductivity masses, averaged over each edge's carriers at 300 K", "program": "The DFT code and BoltzTraP2 26.3.1"}, "notes": ["A carrier's mass is the harmonic mean over directions.", "The distance to the next band is the least at one k-point, among the states within 0.1 eV of the edge.", "Spin–orbit coupling on its heavy atoms can change the masses markedly.", "The moments are held in their order, which a real crystal may have lost at 300 K. Another order, even of nearly the same energy, can halve or double a heavy mass.", "Values are capped at 50 mₑ. A heavier mass is only rough, and the interpolation's noise can make it far too light.", "These masses can depend strongly on the U, and with the same U two codes differed by a quarter in one of our tests. Real carriers in such a crystal may hop as small polarons, which are left out.", "The remaining notes are on the crystal's structure and ground state.", "With spin–orbit coupling a gap in r²SCAN+U is usually too narrow, so it needn't be nearer the real one than the gap without.", "The magnetic orders were compared without spin–orbit coupling, which is strong on Ir, and can change which is lowest.", "r²SCAN+U can choose the wrong magnetic order, or give one to a crystal that really has none."], "caution": "Some of these results are doubtful; see the notes after them.", "structure": {"cell": {"a": 5.124, "b": 8.545, "c": 5.159, "beta": 112.05}, "sites": [["Li", "2a", 0, 0, 0], ["Li", "2a", 0, 0.3665, 0], ["Mn", "2b", 0, 0.5397, 0.5], ["Ir", "2b", 0, 0.1992, 0.5], ["O", "4c", 0.2028, 0.3743, 0.7294], ["O", "4c", 0.2235, 0.1824, 0.2737], ["O", "4c", 0.2301, 0.5487, 0.2829]], "relaxed_in": "r²SCAN+U (U = 1.7 eV on Mn)", "starting_structure": "a calculated one from the Open Quantum Materials Database"}, "values": {"electron_mass_mₑ": 12, "electron_masses_by_direction_mₑ": {"along a": 6.7, "along b": 13, "normal to the ab plane": "over 50"}, "electron_density_of_states_mass_mₑ": 7.3, "effective_density_of_conduction_states_at_300_K_per_cm3": 4.9e+20, "distance_to_the_next_conduction_band_of_its_spin_eV": 0.21, "hole_mass_mₑ": 3.8, "hole_masses_by_direction_mₑ": {"along b": 2.1, "along a": 3.2, "normal to the ab plane": "over 50"}, "hole_density_of_states_mass_mₑ": 7.1, "effective_density_of_valence_states_at_300_K_per_cm3": 4.7e+20, "distance_to_the_next_valence_band_of_its_spin_eV": 0.26}, "ground_state": {"method": "r²SCAN+U", "program": "dft", "energy_above_hull_meV_per_atom": 82, "magnetic_order": "antiferromagnetic"}, "notes_on_the_results": {"notes": ["Electrons: 6.72 mₑ along a, 12.6 along b and 71 normal to the ab plane, with a harmonic mean of 12.4. Their density-of-states mass, with all bands and valleys, is 7.26 mₑ. At the edge's own wavevector, the next band of its spin lies 0.33 eV higher. Among the states within 0.1 eV of the edge, that vertical distance falls to about 0.21 eV.", "Holes: 2.10 mₑ along b, 3.24 along a and 190 normal to the ab plane, with a harmonic mean of 3.80. Their density-of-states mass, with all bands and valleys, is 7.07 mₑ. At the edge's own wavevector, the next band of its spin lies 0.45 eV lower. Among the states within 0.1 eV of the edge, that vertical distance falls to about 0.26 eV.", "The gap of these bands, 0.66 eV, is well under HSE06's, 1.83, but HSE06 can overstate the gaps of such compounds, so either may be the nearer.", "The magnetic cell is twice as large as the crystal's primitive cell. That folds the bands, so the next band can be the same one, brought from another wavevector.", "The remaining notes are on the crystal's structure and ground state.", "Another structure of this formula, one from OQMD in space group C2 too but with its atoms arranged differently, lies 6 meV per atom below the crystal.", "The crystal has moments on Ir, which has no U, and in our tests on such compounds the gap in r²SCAN+U was typically a third of HSE06's."], "on_the_method": {"known_error": "We have no test on magnets or on bands as narrow as its electrons' and holes', whose masses depend strongly on the functional and the U, and whose real carriers often hop as small polarons."}}, "run_times": {"this_property": ["r²SCAN+U single point with band energies, 6 runs (20 atoms, 225 k-points, spin-polarised): from 18 s (bands at 1 k-point) to 99 s (bands at 287 k-points) on 16 vCPUs (Intel Xeon), summing to 6.1 min.", "BoltzTraP2, band interpolation and Boltzmann transport (20 atoms, 10 bands, 548 irreducible k-points): 8 s on 4 vCPUs (Intel Xeon).", "Together these used 99 vCPU-minutes."]}}